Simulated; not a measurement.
{"formula": "InAlP2Se8", "space_group": "P222", "property": "Raman spectrum", "method": {"name": "harmonic modes at Γ, from force constants by displacements in r²SCAN+rVV10, and Born charges and Raman tensors by perturbation theory in r²SCAN, with Placzek's formula for a powder's areas at 532 nm and 300 K, off resonance", "program": "The DFT code, with our own scripts for the modes, their symmetries and their areas", "known_error": "In our tests on 40 insulators, half of 110 measured Raman lines were met within 1.4%, and nine in ten within 7%; the line of largest area was the one that is measured strongest in 8 of 10 crystals (whose spectra we took from memory), and no efficiency was set against a measured one."}, "notes": ["Strongest means of largest area. Widths aren't calculated, and a narrow line may stand taller.", "Only a few kinds of bond are examined in naming a mode's motion, so it may also stretch others.", "Polar modes are given at their transverse frequencies, with only the Raman area that is scattered within about 15 cm⁻¹ of those. Their longitudinal and oblique waves scatter at other frequencies, and are left out of the lines, the total and the shares.", "Stability away from Γ wasn't calculated.", "The remaining notes are on the crystal's structure and ground state.", "The gap in r²SCAN+rVV10 is typically 20 to 30% too narrow, by our tests."], "caution": "Some of these results are doubtful; see the notes after them.", "structure": {"cell": {"a": 6.009, "b": 6.404, "c": 9.333}, "sites": [["In", "1a", 0, 0, 0], ["Al", "1g", 0, 0.5, 0.5], ["P", "1c", 0, 0.5, 0], ["P", "1h", 0.5, 0.5, 0.5], ["Se", "4u", 0.2202, 0.2906, 0.1293], ["Se", "4u", 0.2709, 0.2908, 0.6208]], "relaxed_in": "r²SCAN+rVV10", "starting_structure": "a calculated one, made by putting other elements into a structure from the Materials Project or the Crystallography Open Database and relaxing it with the learned potential PET-OMat"}, "values": {"lines_allowed_by_symmetry": 33, "strongest_line_cm-1": 228, "strongest_line_percent_of_area": 27, "strongest_line_efficiency_1e-9_per_cm_per_sr": 1900, "total_efficiency_1e-9_per_cm_per_sr": 6900, "lines": [{"frequency_cm-1": 25, "symmetry": "B2", "area_percent_of_strongest": null, "kinetic_energy_and_motion": "Se 89%"}, {"frequency_cm-1": 35, "symmetry": "B3", "area_percent_of_strongest": null, "kinetic_energy_and_motion": "Se 57%, In 37%"}, {"frequency_cm-1": 41, "symmetry": "B1", "area_percent_of_strongest": null, "kinetic_energy_and_motion": "Se 82%"}, {"frequency_cm-1": 42, "symmetry": "B3", "area_percent_of_strongest": null, "kinetic_energy_and_motion": "Se 95%"}, {"frequency_cm-1": 50, "symmetry": "B1", "area_percent_of_strongest": null, "kinetic_energy_and_motion": "Se 51%, In 46%"}, {"frequency_cm-1": 61, "symmetry": "B2", "area_percent_of_strongest": 3, "kinetic_energy_and_motion": "Se 85%"}, {"frequency_cm-1": 68, "symmetry": "B3", "area_percent_of_strongest": 30, "kinetic_energy_and_motion": "Se 82%"}, {"frequency_cm-1": 81, "symmetry": "A", "area_percent_of_strongest": 31, "kinetic_energy_and_motion": "Se 100%"}, {"frequency_cm-1": 83, "symmetry": "B1", "area_percent_of_strongest": "<1", "kinetic_energy_and_motion": "Se 80%, Al 15%"}, {"frequency_cm-1": 86, "symmetry": "B2", "area_percent_of_strongest": 3, "kinetic_energy_and_motion": "Se 89%"}, {"frequency_cm-1": 88, "symmetry": "A", "area_percent_of_strongest": 49, "kinetic_energy_and_motion": "Se 100%"}, {"frequency_cm-1": 114, "symmetry": "B3", "area_percent_of_strongest": 1, "kinetic_energy_and_motion": "Se 87%"}, {"frequency_cm-1": 119, "symmetry": "B1", "area_percent_of_strongest": 3, "kinetic_energy_and_motion": "Se 83%"}, {"frequency_cm-1": 122, "symmetry": "B2", "area_percent_of_strongest": 34, "kinetic_energy_and_motion": "Se 86%"}, {"frequency_cm-1": 133, "symmetry": "B1", "area_percent_of_strongest": 2, "kinetic_energy_and_motion": "Se 89%"}, {"frequency_cm-1": 169, "symmetry": "B2", "area_percent_of_strongest": 10, "kinetic_energy_and_motion": "Se 65%, In 32%"}, {"frequency_cm-1": 192, "symmetry": "A", "area_percent_of_strongest": 24, "kinetic_energy_and_motion": "Se 100%"}, {"frequency_cm-1": 196, "symmetry": "A", "area_percent_of_strongest": 11, "kinetic_energy_and_motion": "Se 100%"}, {"frequency_cm-1": 198, "symmetry": "B3", "area_percent_of_strongest": "<1", "kinetic_energy_and_motion": "Se 89%"}, {"frequency_cm-1": 198, "symmetry": "B1", "area_percent_of_strongest": 2, "kinetic_energy_and_motion": "Se 73%, In 26%"}, {"frequency_cm-1": 204, "symmetry": "B3", "area_percent_of_strongest": 4, "kinetic_energy_and_motion": "Se 70%, In 28%"}, {"frequency_cm-1": 228, "symmetry": "A", "area_percent_of_strongest": 100, "kinetic_energy_and_motion": "Se 100%"}, {"frequency_cm-1": 237, "symmetry": "A", "area_percent_of_strongest": 48, "kinetic_energy_and_motion": "Se 100%"}, {"frequency_cm-1": 241, "symmetry": "B2", "area_percent_of_strongest": 6, "kinetic_energy_and_motion": "Se 58%, In 36%"}, {"frequency_cm-1": 293, "symmetry": "B1", "area_percent_of_strongest": "<1", "kinetic_energy_and_motion": "Al 63%, Se 25%"}, {"frequency_cm-1": 322, "symmetry": "B2", "area_percent_of_strongest": 1, "kinetic_energy_and_motion": "Al 60%, Se 22%, P 19%"}, {"frequency_cm-1": 363, "symmetry": "B3", "area_percent_of_strongest": "<1", "kinetic_energy_and_motion": "Al 51%, P 33%, Se 16%; stretches P–Se"}, {"frequency_cm-1": 406, "symmetry": "B1", "area_percent_of_strongest": "<1", "kinetic_energy_and_motion": "P 79%, Se 20%; stretches P–Se"}, {"frequency_cm-1": 414, "symmetry": "B3", "area_percent_of_strongest": 1, "kinetic_energy_and_motion": "P 79%, Se 19%; stretches P–Se"}, {"frequency_cm-1": 419, "symmetry": "B2", "area_percent_of_strongest": "<1", "kinetic_energy_and_motion": "P 84%; stretches P–Se"}, {"frequency_cm-1": 422, "symmetry": "B1", "area_percent_of_strongest": "<1", "kinetic_energy_and_motion": "P 68%, Se 21%; stretches P–Se"}, {"frequency_cm-1": 457, "symmetry": "B2", "area_percent_of_strongest": 2, "kinetic_energy_and_motion": "P 64%, Se 19%, Al 18%; stretches P–Se"}, {"frequency_cm-1": 481, "symmetry": "B3", "area_percent_of_strongest": "<1", "kinetic_energy_and_motion": "P 55%, Al 36%; stretches P–Se"}], "optical_modes_by_where_symmetry_allows_them": {"Raman": "6A", "Raman and infrared": "9B1 + 9B2 + 9B3"}, "mean_electronic_permittivity": 5.07}, "ground_state": {"method": "r²SCAN+rVV10", "program": "dft", "energy_above_hull_meV_per_atom": 81, "magnetic_order": "none"}, "notes_on_the_results": {"notes": ["Its lines under 50 cm⁻¹ aren't counted among the strongest, in the shares or in the efficiencies. They lie close to the laser's own line, and their areas go nearly as the inverse square of an unsure frequency. As calculated, and in percent of the strongest line above 50 cm⁻¹, those areas are 33 at 25, 26 at 35, 1 at 41, 2 at 42 and 3 at 50 cm⁻¹.", "In the vibration at 228 cm⁻¹, with the largest move of an atom taken as 0.1 Å, the first-order changes of length include +0.02 to +0.09 Å for P–Se (2.23 to 2.24 Å long) and +0.05 Å for In–Se (2.58 Å long).", "For the three strongest lines above 50 cm⁻¹, the sites with at least 15% of the kinetic energy are: Se1 (97%) in the A line at 228 cm⁻¹; Se2 (97%) in the A line at 88 cm⁻¹; Se2 (97%) in the A line at 237 cm⁻¹. An element's sites are numbered in the structure's order.", "With a least direct gap of only 2.04 eV in r²SCAN+rVV10, the Raman strengths are rough, and in our test a gap of 1.2 eV gave ZnO the wrong strongest line. They grow fast as a gap narrows, so any error in the gap shows in them, and a laser of 2.33 eV that is near the real gap, or above it, gives other strengths, by resonance.", "The remaining notes are on the crystal's structure and ground state.", "In a separate calculation of its elastic constants at 0 K, a strain lowered the structure's energy, so it came out mechanically unstable. These values are for it undistorted."]}, "run_times": {"this_property": ["r²SCAN+rVV10 finite-difference Γ-point phonons with their ground state (12 atoms, 54 k-points): 8.1 min on 4 vCPUs (Intel Xeon 6975P-C).", "r²SCAN DFPT permittivity and Born charges with their ground state (12 atoms, 54 k-points, further k-points of its own for the field's response): 81 s on 4 vCPUs (Intel Xeon 6975P-C).", "r²SCAN DFPT Raman tensors and χ⁽²⁾ with their ground state (12 atoms, 48 k-points, further k-points of its own for the field's response): 84 s on 16 vCPUs (Intel Xeon).", "Together these used 60 vCPU-minutes."]}}